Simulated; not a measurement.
{"formula": "Sr2Cu5Ga4", "space_group": "Fmmm", "property": "orbital make-up of the electronic states", "method": {"name": "r²SCAN, with Löwdin's projections of the states", "program": "our DFT code", "known_error": "In our tests on 61 crystals, our DFT code and VASP agreed within 0.05 eV on a centre and 1 point on a share nine times in ten, but another choice of orbitals often changes a share by 10 to 60% of itself, and typically moves a centre by 0.1 eV, or by 0.3 for an early metal's d and 0.7 for a metal's p."}, "notes": ["Our DFT code projects the states on free atoms' orbitals, made orthogonal by Löwdin's method, and our own script averages over energy, so counts and shares are approximate.", "A shell's centre is the mean energy of the middle 80% of its filled states, over all its element's atoms, and its marks are the means around their 10% and 90% points. Its count includes its share of the bonds, so a formally empty shell has one too.", "Energies are from the Fermi level, and states are counted down to −12 eV, or −17 for Ga 4s and Ga 4p. A shell may have gaps between its marks, so its centre is a mean and needn't be a level. Weight in a distant band can pull a mark far out, and the centre too.", "Densities of states are of both spins, and are converged to about 5%, except beside narrow peaks and in dips. Those at the Fermi level are averaged over about 0.1 eV, so beside a steep edge they take in its tail.", "The rest of the states lies in shells that aren't named, such as most elements' outer s, or in no orbital, as between the atoms. Most metals' empty p shells aren't projected on, so their neighbours' counts and shares take in part of that weight.", "The empty d shell of Sr is projected on for the shares, and not for the counts.", "The d shell of Sr is wide enough to take in part of the neighbours' states, so its weight at the Fermi level can be too high."], "values": {"filled_shells": {"Cu 3d": {"electrons_per_atom": 9.7, "centre_eV": -3.3, "lower_mark_eV": -4.1, "upper_mark_eV": -2.5}, "Ga 4s": {"electrons_per_atom": 1.4, "centre_eV": -6.48, "lower_mark_eV": -8.9, "upper_mark_eV": -1.7}, "Ga 4p": {"electrons_per_atom": 2.7, "centre_eV": -2.8, "lower_mark_eV": -6.3, "upper_mark_eV": -0.5}}, "states_at_the_fermi_level_per_eV_per_atom": 0.38, "mean_states_per_eV_per_atom_in_ranges_from_the_fermi_level": {"−1.5 to 0 eV": 0.41, "−0.3 to 0 eV": 0.43, "0 to 0.3 eV": 0.38, "0 to 1.5 eV": 0.35}, "shares_at_the_fermi_level_percent": {"Ga 4p": 47, "Sr 4d": 23, "Cu 3d": 11, "Ga 4s": 4, "the rest": 15}, "states_at_the_fermi_level_per_eV_per_atom_of_its_element": {"Sr 4d": 0.49, "Cu 3d": 0.089, "Ga 4s": 0.047, "Ga 4p": 0.49}}, "structure": {"cell": {"a": 5.3, "b": 9.968, "c": 15.334}, "sites": [["Sr", "8i", 0, 0, 0.3562], ["Cu", "4a", 0, 0, 0], ["Cu", "8e", 0.25, 0.25, 0], ["Cu", "8f", 0.25, 0.25, 0.25], ["Ga", "16m", 0, 0.1701, 0.1244]], "relaxed_in": "r²SCAN", "starting_structure": "a calculated one from the Alexandria database"}, "ground_state": {"method": "r²SCAN", "program": "our DFT code", "energy_above_hull_meV_per_atom": 73, "magnetic_order": "none"}, "notes_on_the_results": {"notes": ["Within 1.5 eV of the Fermi level the density of states, per eV and atom and averaged over about 0.1 eV, is highest (0.59) at −1.20 eV. Within 1.5 eV of the Fermi level it is lowest (0.26) at +0.50 eV."]}, "run_times": {"this_property": ["Our DFT code, r²SCAN single point with density of states, 2 runs (11 atoms, 8×8×8 k-mesh, 15×15×15 k-mesh for the density of states): 56 s each on 16 vCPUs (AMD EPYC).", "Of these, the runs added for the analysis of the shells (methods run: r²SCAN) used 15 vCPU-minutes.", "Of these, the runs added for the analysis of the Fermi level (methods run: r²SCAN) used 15 vCPU-minutes.", "A calculation may also rest on runs that weren't added for it."]}}